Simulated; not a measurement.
{"material": "amorphous SiO₂/largely crystalline HfO₂ with an oxide layer of 75% Sr and 25% Mo", "family": "dipole layers between amorphous silica and largely crystalline hafnia", "design": {"dopant": "Sr", "codopant": "Mo", "share": 25}, "added_cations_1e14_per_cm2": {"Mo": 1.81, "Sr": 5.44}, "method": "Learned potentials made this structure. NEP89 quenched the two films, and PET-MAD relaxed them, and then, with every mass set to 25 u, melted the middle of the stack at 5000 K, held it at 3200 K for 4.5 ps, cooled it to 1400 K in 9 ps and then to 100 K, and relaxed it. r²SCAN at 500 eV (PAW, Γ point, dipole correction) then relaxed it for up to 12 steps, towards 0.12 eV/Å. Atoms tagged 0 stayed where the potentials put them, and those tagged 2 moved as one body. The undoped stacks' and crystalline oxides' values were calculated beforehand in the DFT code, with the same PAW files. A threshold shift is the vacuum step of a blank, which is the same stack with a layer of HfO₂, less this stack's.", "check_against_measurements": "This method missed its check: for six elements, differences between mean shifts were 0.32 V off, where 0.25 was allowed and predicting no change gives 0.44. That supports a large change's direction, and not its size. The other quantities are unchecked. No measured shift was compared for Mo. Measured with Sr alone, in other stacks: the most negative of five caps of unknown dose (Kirsch et al., Applied Physics Letters, 2008), whose shifts were 0.25 to 0.6 V in size (Sivasubramani et al., VLSI Symposium 2007).", "limits": "There is no silicon channel, gate metal or fixed charge, and the layer was put at the interface by hand. The potentials have no explicit long-range electrostatics. PET-MAD's energies favour large dipoles more than r²SCAN's do, so it probably exaggerates differences between layers. The slab's free faces can set its gap. The melt's height is fixed by an assumed volume for each oxide, which the added thickness mostly repeats.", "note": "This is one small glass. Its step scatters from glass to glass by 0.6 to 1.2 V, depending on the layer, so only the mean of many is a prediction. A state's shares are as the DFT code divides it among the atoms, and another division would give other shares.", "zero_of_the_shifts": "The blank only adds HfO₂ to HfO₂, which should shift nothing, yet its vacuum step lies 0.26 ± 0.05 V from that of the stack with no layer, for an unknown cause. So the zero of these shifts is unsure by about that much, and those from the blank were mostly more negative than the measured ones.", "threshold_shift_of_all_cells_V": {"mean": -0.851, "standard_error": 0.081, "cells": 127, "mean_from_the_stack_with_no_layer": -0.588}, "r2SCAN": {"vacuum_step_hafnia_less_silica_eV": -1.466, "slab_gap_eV": 1.669, "highest_filled_state_shares": {"O": 0.93, "Si": 0.06, "Hf": 0.0, "Sr": 0.01, "Mo": 0.0}, "lowest_empty_state_shares": {"O": 0.37, "Si": 0.0, "Hf": 0.04, "Sr": 0.0, "Mo": 0.59}, "threshold_shift_V": -0.093, "largest_force_left_eV_per_angstrom": 0.103, "dopants": {"Mo": {"effective_coordination_number": 4.57, "oxygen_bond_angstrom": 1.837, "share_of_its_oxygens_on_Si": 0.2, "share_of_its_oxygens_on_Hf": 0.6}, "Sr": {"effective_coordination_number": 5.34, "oxygen_bond_angstrom": 2.552, "share_of_its_oxygens_on_Si": 0.56, "share_of_its_oxygens_on_Hf": 0.41}}, "Si_O_Si_bridges": 40, "oxygens_on_one_Si": 16, "O_O_bonds": 0}, "structure_from_the_learned_potentials": {"cell_angstrom": [10.5, 10.5, 30.0], "elements": "O O Si O O O O Si Si O O Si O O O Si O O Si Si Si O O Si O O O Si O O Si Si O O O O O Si Si O O O Si Si O O Si O O Si O O O O O O O O O Si O Si Si O O O O Si Si O O Si O Hf O Hf O Hf Hf O O Hf Hf O O O O Hf O O O O O O O Hf O Hf O Hf O Hf O O Hf O O Hf O O O Hf O Hf O O O O O Hf O O O Hf O O O O Hf Hf O Hf Hf Hf O O O Hf O O O O O Hf O O O O O O Sr O O Sr Mo Sr O Mo Sr Sr O O Sr O", "tags": "01110100010100111001001000001100110001001010111011101010000110101111011111221112112122221122211211111212211122222222111112111212122112122221122211111111111111111111", "positions_angstrom": [[2.293, 9.936, 7.422], [9.532, 9.405, 13.885], [3.656, 6.537, 11.603], [0.797, 4.681, 18.915], [10.026, 10.475, 7.627], [8.915, 8.935, 10.95], [7.614, 9.796, 6.318], [3.198, 8.731, 6.827], [0.568, 2.601, 8.895], [4.115, 9.884, 10.086], [9.346, 1.275, 5.53], [2.662, 9.442, 10.729], [1.461, 1.271, 8.902], [9.196, 4.045, 5.661], [6.222, 2.492, 11.865], [6.347, 5.865, 9.994], [6.262, 8.398, 10.735], [6.15, 9.936, 8.474], [1.002, 10.329, 8.321], [6.505, 0.953, 12.408], [3.392, 6.002, 7.704], [3.493, 7.612, 7.98], [9.566, 6.918, 14.946], [0.441, 7.893, 6.027], [5.853, 1.203, 6.512], [0.282, 7.858, 7.669], [1.754, 5.787, 7.77], [6.083, 5.442, 6.969], [7.697, 6.448, 10.7], [6.583, 0.312, 10.915], [0.398, 6.431, 8.479], [9.341, 2.633, 6.451], [6.604, 4.259, 10.115], [4.114, 3.054, 10.541], [2.081, 8.043, 5.755], [0.166, 2.857, 7.353], [4.703, 9.292, 6.346], [3.058, 4.187, 9.987], [6.062, 10.117, 6.857], [10.09, 9.16, 5.446], [2.782, 5.206, 11.236], [6.029, 2.026, 8.973], [2.897, 8.748, 19.771], [9.2, 10.286, 6.222], [1.324, 9.442, 9.702], [1.609, 3.672, 9.56], [3.52, 5.94, 14.603], [9.614, 5.577, 7.883], [0.055, 1.294, 13.718], [5.754, 2.891, 10.347], [9.868, 2.461, 9.934], [6.267, 6.156, 8.412], [4.009, 6.626, 13.198], [4.55, 5.86, 6.502], [2.247, 10.431, 11.907], [10.116, 6.56, 5.515], [7.469, 5.895, 6.196], [5.995, 3.833, 6.973], [8.076, 2.392, 7.43], [5.737, 9.755, 10.022], [2.914, 7.889, 11.194], [9.087, 5.544, 6.307], [9.255, 0.503, 14.147], [3.85, 4.76, 8.673], [10.232, 4.423, 16.042], [7.649, 8.641, 15.512], [5.012, 6.213, 10.8], [8.658, 8.08, 14.3], [6.465, 2.39, 7.455], [7.958, 0.891, 13.18], [0.345, 6.367, 10.026], [7.751, 7.994, 11.359], [4.537, 3.133, 19.563], [8.18, 0.726, 20.399], [4.62, 0.54, 22.545], [8.113, 1.802, 24.124], [6.009, 0.607, 16.092], [2.518, 3.456, 19.178], [4.45, 1.57, 16.943], [6.358, 2.953, 24.552], [7.842, 10.03, 18.735], [4.512, 5.959, 20.162], [9.859, 4.388, 23.021], [1.458, 3.578, 14.173], [4.62, 5.79, 22.539], [9.866, 0.512, 24.498], [1.109, 0.546, 22.54], [4.614, 7.05, 24.121], [3.076, 3.163, 17.23], [7.753, 7.484, 18.786], [9.868, 8.203, 24.551], [8.116, 8.518, 22.737], [4.617, 8.517, 22.732], [2.466, 7.318, 20.436], [8.309, 4.744, 18.868], [4.613, 1.802, 24.124], [6.48, 1.92, 20.557], [6.545, 3.499, 19.089], [1.708, 9.504, 18.971], [9.801, 3.287, 19.352], [5.734, 3.237, 17.16], [1.11, 1.803, 24.122], [3.056, 9.918, 20.927], [1.109, 3.27, 22.731], [1.112, 7.053, 24.117], [0.869, 2.036, 18.684], [9.007, 0.713, 15.761], [1.03, 0.536, 20.32], [6.369, 0.512, 24.495], [4.612, 3.264, 22.729], [2.862, 5.76, 24.483], [9.865, 9.64, 23.024], [8.108, 5.796, 22.54], [2.861, 4.383, 23.018], [8.11, 3.269, 22.733], [1.104, 5.793, 22.537], [9.866, 1.891, 20.748], [2.586, 1.924, 20.594], [6.371, 9.825, 20.729], [7.56, 10.222, 16.738], [8.202, 2.169, 18.749], [2.863, 8.2, 24.549], [4.387, 8.134, 19.346], [4.537, 1.247, 20.5], [9.872, 6.984, 20.02], [6.363, 5.76, 24.497], [9.857, 9.932, 20.871], [6.363, 8.202, 24.554], [4.42, 4.871, 17.004], [6.368, 9.636, 23.026], [8.12, 0.545, 22.542], [0.962, 5.977, 20.494], [8.068, 6.077, 20.421], [6.361, 4.387, 23.023], [9.78, 4.597, 20.972], [9.86, 2.954, 24.551], [2.863, 0.511, 24.491], [8.114, 7.05, 24.125], [2.862, 2.952, 24.549], [2.813, 4.721, 20.895], [5.712, 5.454, 18.522], [1.115, 8.52, 22.727], [9.859, 5.762, 24.493], [2.866, 9.636, 23.024], [4.433, 0.557, 18.646], [5.291, 0.386, 13.261], [5.924, 8.888, 17.555], [4.206, 6.712, 15.874], [1.873, 6.181, 14.613], [6.411, 4.676, 20.852], [3.192, 1.732, 13.183], [9.856, 4.922, 13.122], [7.695, 7.726, 13.009], [4.833, 9.158, 14.933], [6.403, 8.598, 19.235], [9.5, 6.437, 17.333], [3.26, 5.42, 18.542], [0.427, 4.957, 14.478], [10.272, 0.303, 11.321], [9.429, 4.684, 10.765], [6.245, 7.196, 20.599], [3.24, 0.851, 15.574], [0.968, 1.931, 16.039], [3.974, 4.432, 14.939]]}, "structure_after_r2SCAN": {"cell_angstrom": [10.5, 10.5, 30.0], "elements": "O O Si O O O O Si Si O O Si O O O Si O O Si Si Si O O Si O O O Si O O Si Si O O O O O Si Si O O O Si Si O O Si O O Si O O O O O O O O O Si O Si Si O O O O Si Si O O Si O Hf O Hf O Hf Hf O O Hf Hf O O O O Hf O O O O O O O Hf O Hf O Hf O Hf O O Hf O O Hf O O O Hf O Hf O O O O O Hf O O O Hf O O O O Hf Hf O Hf Hf Hf O O O Hf O O O O O Hf O O O O O O Sr O O Sr Mo Sr O Mo Sr Sr O O Sr O", "tags": "01110100010100111001001000001100110001001010111011101010000110101111011111221112112122221122211211111212211122222222111112111212122112122221122211111111111111111111", "positions_angstrom": [[2.293, 9.936, 7.422], [9.258, 9.383, 13.875], [3.553, 6.552, 11.529], [0.105, 4.822, 18.686], [10.026, 10.475, 7.627], [8.721, 8.958, 10.908], [7.614, 9.796, 6.318], [3.198, 8.731, 6.827], [0.568, 2.601, 8.895], [3.973, 9.945, 9.989], [9.346, 1.275, 5.53], [2.564, 9.453, 10.689], [1.461, 1.271, 8.902], [9.196, 4.045, 5.661], [6.128, 2.513, 11.857], [6.275, 5.857, 9.994], [6.075, 8.373, 10.628], [6.15, 9.936, 8.474], [1.002, 10.329, 8.321], [6.212, 0.964, 12.403], [3.392, 6.002, 7.704], [3.493, 7.612, 7.98], [9.172, 6.904, 14.828], [0.441, 7.893, 6.027], [5.853, 1.203, 6.512], [0.282, 7.858, 7.669], [1.754, 5.787, 7.77], [6.083, 5.442, 6.969], [7.605, 6.468, 10.694], [6.365, 0.293, 10.936], [0.398, 6.431, 8.479], [9.341, 2.633, 6.451], [6.547, 4.257, 10.098], [4.056, 3.032, 10.503], [2.081, 8.043, 5.755], [0.166, 2.857, 7.353], [4.703, 9.292, 6.346], [3.029, 4.184, 9.96], [6.062, 10.117, 6.857], [10.09, 9.16, 5.446], [2.713, 5.193, 11.204], [6.029, 2.026, 8.973], [2.191, 8.902, 19.511], [9.2, 10.286, 6.222], [1.224, 9.438, 9.686], [1.587, 3.688, 9.526], [3.031, 6.023, 14.419], [9.614, 5.577, 7.883], [-0.299, 1.278, 13.63], [5.701, 2.888, 10.33], [9.867, 2.448, 9.931], [6.267, 6.156, 8.412], [3.745, 6.736, 13.136], [4.55, 5.86, 6.502], [2.124, 10.383, 11.906], [10.116, 6.56, 5.515], [7.469, 5.895, 6.196], [5.995, 3.833, 6.973], [8.076, 2.392, 7.43], [5.588, 9.764, 9.97], [2.858, 7.888, 11.03], [9.087, 5.544, 6.307], [8.934, 0.468, 14.113], [3.85, 4.76, 8.673], [9.817, 4.462, 15.89], [7.286, 8.664, 15.437], [4.949, 6.161, 10.831], [8.3, 8.11, 14.23], [6.465, 2.39, 7.455], [7.59, 0.802, 13.246], [0.332, 6.37, 10.024], [7.552, 8.022, 11.302], [3.858, 3.261, 19.351], [7.479, 0.872, 20.182], [3.89, 0.702, 22.308], [7.382, 1.963, 23.886], [5.551, 0.762, 15.942], [1.84, 3.587, 18.95], [3.94, 1.689, 16.748], [5.628, 3.114, 24.315], [7.168, 10.126, 18.561], [3.815, 6.119, 19.949], [9.128, 4.549, 22.784], [0.985, 3.642, 13.963], [3.889, 5.951, 22.302], [9.135, 0.673, 24.261], [0.378, 0.707, 22.303], [3.884, 7.211, 23.884], [2.483, 3.244, 17.036], [7.031, 7.6, 18.538], [9.137, 8.364, 24.314], [7.385, 8.679, 22.5], [3.886, 8.678, 22.495], [1.736, 7.477, 20.164], [7.61, 4.871, 18.65], [3.882, 1.963, 23.887], [5.798, 2.085, 20.37], [5.869, 3.632, 18.901], [1.028, 9.688, 18.699], [9.111, 3.418, 19.119], [5.144, 3.388, 16.977], [0.379, 1.964, 23.885], [2.335, 10.048, 20.689], [0.379, 3.431, 22.494], [0.381, 7.214, 23.88], [0.193, 2.176, 18.469], [8.653, 0.705, 15.722], [0.334, 0.696, 20.085], [5.638, 0.673, 24.258], [3.882, 3.425, 22.492], [2.131, 5.922, 24.246], [9.134, 9.801, 22.787], [7.377, 5.957, 22.303], [2.13, 4.544, 22.781], [7.379, 3.43, 22.496], [0.373, 5.954, 22.3], [9.174, 2.042, 20.523], [1.905, 2.056, 20.37], [5.63, 9.991, 20.492], [7.064, 10.304, 16.563], [7.515, 2.282, 18.536], [2.132, 8.361, 24.312], [3.685, 8.293, 19.091], [3.864, 1.384, 20.281], [9.162, 7.12, 19.771], [5.632, 5.922, 24.26], [9.152, 10.084, 20.634], [5.632, 8.363, 24.317], [3.79, 4.989, 16.837], [5.637, 9.797, 22.789], [7.39, 0.706, 22.305], [0.251, 6.114, 20.263], [7.344, 6.236, 20.179], [5.63, 4.548, 22.786], [9.07, 4.743, 20.733], [9.129, 3.115, 24.314], [2.132, 0.672, 24.254], [7.383, 7.211, 23.888], [2.131, 3.113, 24.312], [2.091, 4.867, 20.665], [5.037, 5.604, 18.346], [0.384, 8.681, 22.49], [9.128, 5.923, 24.256], [2.135, 9.797, 22.787], [3.821, 0.674, 18.432], [4.914, 0.476, 13.17], [5.29, 9.008, 17.28], [3.577, 6.803, 15.746], [1.404, 6.247, 14.28], [5.691, 4.846, 20.639], [2.872, 1.877, 13.049], [9.319, 4.929, 13.004], [7.36, 7.809, 12.932], [4.222, 9.269, 14.788], [5.701, 8.742, 18.986], [8.881, 6.48, 17.155], [2.578, 5.542, 18.33], [-0.051, 5.01, 14.306], [10.113, 0.262, 11.279], [9.32, 4.693, 10.623], [5.528, 7.376, 20.385], [2.783, 0.936, 15.372], [0.503, 2.023, 15.877], [3.478, 4.513, 14.748]]}, "run_times": ["melt and quench of 2 cells with the learned potential PET-MAD, 64 runs (164 atoms): 2,013 to 4,847 s each on 4 vCPUs (AMD EPYC, Intel Xeon).", "r²SCAN relaxation, 128 runs (164 atoms): 104 to 1,006 s each on 16 vCPUs (AMD EPYC, Intel Xeon).", "HSE06 single point, 4 runs (164 atoms): 482 to 941 s each on 16 vCPUs (AMD EPYC, Intel Xeon)."]}